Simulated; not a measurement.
{"formula": "MnPO4·H2O", "space_group": "C2/c", "property": "surface energy and band edges", "of": {"face": "(1 1 1)", "termination": "O, with O at 0.82 Å beneath it as cut"}, "method": {"name": "r²SCAN+U (U = 1.7 eV on Mn) on a slab, with HSE06 for the band edges that are marked so", "program": "dft", "known_error": "Magnets with a gap are untested, and on ten faces of other crystals ionisation energies were on average 0.8 eV too low in r²SCAN and 0.4 eV off in HSE06, and up to 1.7 and 1.1 too low. No slab in those tests had a U."}, "notes": ["The slab was started in the crystal's magnetic order, and no other was tried at the face.", "The band edges are the crystal's own, and leave out the face's states in the gap.", "The moments are sizes, for each element's outermost atoms, however deep those lie. Each is within a sphere whose radius is about 0.4 of its atom's shortest bond, so a change in that bond at the face changes the value by that alone.", "The cut isn't flat, but goes round some atoms.", "The cut breaks 7.9 Mn–O (1.92 to 2.30 Å) bonds per nm², besides 4.0 H···O (1.71 Å) hydrogen bonds, for the two new faces together.", "The slab is bare and stoichiometric. A learned potential (PET-OMat) chose its cut and starting positions, from which r²SCAN+U relaxed it, with its middle held. A reconstruction may have been missed.", "The remaining notes are on the crystal's structure and ground state.", "In our tests on oxides, the gap in r²SCAN with a U missed measured ones by 0.5 eV on average, and was about as often too wide as too narrow.", "r²SCAN+U can choose the wrong magnetic order, or give one to a crystal that really has none."], "caution": "Some of these results are doubtful; see the notes after them.", "structure": {"cell": {"a": 6.864, "b": 7.574, "c": 7.396, "beta": 112.02}, "sites": [["Mn", "4c", 0.25, 0.25, 0], ["H", "8f", 0.088, 0.0238, 0.7033], ["P", "4e", 0, 0.4226, 0.25], ["O", "4e", 0, 0.8999, 0.25], ["O", "8f", 0.0368, 0.306, 0.0969], ["O", "8f", 0.1971, 0.461, 0.8452]], "relaxed_in": "r²SCAN+U (U = 1.7 eV on Mn)", "starting_structure": "a measured one from the Crystallography Open Database", "slab": {"atoms": 180, "thickness_A": 17.6, "surface_cell": {"a": 10.22, "b": 10.59, "gamma": 69.3}}}, "values": {"surface_energy_J_per_m2": 0.7, "ionisation_energy_eV": 8.06, "electron_affinity_eV": 5.88, "ionisation_energy_hse06_eV": 9.16, "electron_affinity_hse06_eV": 5.32, "gap_at_face_eV": 1.37, "filled_surface_states_above_valence_top_eV": 0.67, "empty_surface_states_below_conduction_bottom_eV": 0.15, "tensile_surface_stress_averaged_over_directions_N_per_m": 1.7, "outer_atoms_move_out_from_slab_middle_A": {"O": -0.07}, "moment_within_spheres_of_topmost_atoms_μB": {"Mn": 3.33}, "their_moment_within_spheres_in_the_crystal_μB": {"Mn": 3.34}}, "ground_state": {"method": "r²SCAN+U", "program": "dft", "energy_above_hull_meV_per_atom": 0, "magnetic_order": "antiferromagnetic"}, "notes_on_the_results": {"notes": ["Relaxing moves H atoms by up to 1.0 Å, so the values are of a face that has rearranged, and may no longer end as it was cut.", "In HSE06 the crystal and the slab may have their open shells in different states, so its band edges are less sure.", "In the slab's middle, the orbitals that have a U started from the crystal's own filling. Near its faces they went on from a thinner slab's, which had started from that too. The free atoms were slightly shaken. Some or all of the outer Mn ions ended in another filling than the crystal's. The outer ions' other fillings weren't searched, and one may lie lower."]}, "run_times": {"this_property": ["The learned potential PET-OMat, first guess at the structure, which DFT may not use (36 atoms): 16 s on 4 vCPUs (AMD EPYC).", "The learned potential PET-OMat, screening and relaxations of candidate slabs, 6 runs: from 17 s (at most 96 atoms) to 17 min (at most 200 atoms, 9 faces) on 16 vCPUs, summing to 40 min.", "r²SCAN+U relaxation in a fixed cell, 9 runs (spin-polarised): from 33 s (36 atoms, 28 k-points, 6 steps) to 4.1 min (180 atoms, 4 k-points, cell with vacuum, 8 steps) on 16 vCPUs (AMD EPYC), summing to 20 min.", "r²SCAN+U single point, 12 runs (spin-polarised): from 11 s (36 atoms, 36 k-points) to 2.2 min (180 atoms, 4 k-points, cell with vacuum) on 16 vCPUs, summing to 11 min.", "r²SCAN+U single point with band energies, 4 runs (spin-polarised): from 10 s (36 atoms, 3×3×3 k-mesh, bands at 1 k-point) to 5.3 min (180 atoms, 4 k-points, bands at 14 k-points, cell with vacuum) on 16 vCPUs (AMD EPYC), summing to 11 min.", "HSE06 single point with band energies (36 atoms, 3×3×3 k-mesh, bands at 2 k-points, spin-polarised): 44 s on 16 vCPUs (AMD EPYC).", "HSE06 single point (108 atoms, 4 k-points, spin-polarised, cell with vacuum): 2.1 h on 32 vCPUs (AMD EPYC).", "HSE06 single point, 2 runs (72 atoms, 4 k-points, spin-polarised, cell with vacuum): 44 to 47 min each on 16 vCPUs (AMD EPYC).", "Together these used 115 vCPU-hours.", "These runs were for 3 cuts of its faces together."]}}